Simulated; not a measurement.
{"formula": "Li3Tl3ZnBr8", "space_group": "R-3m", "property": "refractive index and optical absorption", "method": {"name": "r²SCAN+rVV10 by independent particles, moved to HSE06's gap, without excitons, local fields, phonons or spin–orbit coupling", "program": "dft", "known_error": "In our tests on 54 crystals with direct gaps over 1.2 eV, it missed the refractive index measured below the gap by 3% on average, while Abbe numbers were about a quarter too high, and absorption near the edge was often only half the measured."}, "notes": ["If p, d or f levels of Tl form a band edge, spin–orbit coupling mixes them, which can brighten a weak or forbidden transition, though not one that parity forbids, and can shrink the spread between polarisations.", "The onsets share the error of HSE06's gap. In our tests on ten halides of Tl or Pb, HSE06 without spin–orbit coupling missed the measured gap by 0.3 eV on average, either way.", "In our tests on five halides of Tl or Pb, HSE06's gap with the coupling was 0.4 to 1.0 eV narrower than the measured one.", "Coordinates of k are in the reciprocal axes of the conventional cell.", "The remaining notes are on the crystal's structure and ground state.", "Without spin–orbit coupling, the gap in r²SCAN+rVV10 of a halide of Tl or Pb is typically about 10% too narrow.", "With spin–orbit coupling a gap in r²SCAN+rVV10 is usually too narrow, so it needn't be nearer the real one than the gap without."], "caution": "Some of these results are doubtful; see the notes after them.", "values": {"refractive_index_at_long_wavelengths": 2.05, "electronic_permittivity": 4.2, "refractive_index_at_589_nm": 2.13, "refractive_index_at_589_nm_by_polarisation": {"across c": 2.08, "along c": 2.23}, "birefringence_at_long_wavelengths": 0.13, "birefringence_at_589_nm": 0.154, "abbe_number": 18, "onset_of_direct_absorption_at_1_per_μm_eV": 3.94, "onset_above_band_gap_eV": 1.32, "onset_of_direct_absorption_at_10_per_μm_eV": 4.23, "direct_absorption_at_589_nm_per_μm": 0, "efficiency_of_an_ideal_solar_cell_0.5_μm_thick_by_direct_absorption_percent": 0.1}, "structure": {"cell": {"a": 7.923, "c": 22.993}, "sites": [["Li", "9d", 0.5, 0, 0.5], ["Tl", "9e", 0.5, 0, 0], ["Zn", "3b", 0, 0, 0.5], ["Br", "6c", 0, 0, 0.2315], ["Br", "18h", 0.161, 0.839, 0.5635]], "relaxed_in": "r²SCAN+rVV10", "starting_structure": "a calculated one from the Alexandria database"}, "ground_state": {"method": "r²SCAN+rVV10", "program": "dft", "energy_above_hull_meV_per_atom": 65, "magnetic_order": "none"}, "notes_on_the_results": {"notes": ["Every transition is moved up by 0.48 eV, which makes the least direct gap 3.39 eV, as in HSE06. The band gap in HSE06 is 2.62 eV, and without phonons nothing is absorbed between the two.", "The transition across r²SCAN+rVV10's least direct gap, at the zone-boundary point k = (0, 0, 1.5), is forbidden or nearly so: its Kane energy 2|p|²/m is under 0.01 eV. The first transition at that point whose mean Kane energy is 1 eV or more lies 1.26 eV higher.", "Direct absorption that is under 1 per μm, but can still matter in a thick piece, begins at the least direct gap of 3.39 eV.", "Some polarisation reaches 1 per μm at 3.93 eV, and at 4.01 eV all of them do, a spread of 0.08 eV. By axis, it is first reached at 3.93 eV across c and 4.01 eV along c.", "Up to 10 eV, the mean ε₂, smoothed by 0.1 eV, has peaks of 4.6 at 5.2 eV and 6.9 at 6.3 eV.", "Sunlight (AM1.5G) offers 4.8 mA/cm² above the band gap of 2.62 eV, of which a film 500 nm thick on a mirror, with no reflection at its front, absorbs 0.1 by direct transitions. With only the radiative loss of a perfect absorber with that gap, a film's efficiency would be 0.1%. With so indirect a gap a real film also absorbs with a phonon's help, as silicon does, and could be far more efficient.", "Spin–orbit coupling, which is left out, narrows the least direct gap by 0.20 eV, and may move the onsets by as much."]}, "run_times": {"this_property": ["HSE06 single point with band energies (15 atoms, 25 k-points, bands at 2 k-points): 25 s on 16 vCPUs (Intel Xeon).", "r²SCAN+rVV10 single point with independent-particle optics (15 atoms, 50 k-points, 133 bands, k·p interpolation between the k-points): 54 s on 4 vCPUs (Intel Xeon).", "r²SCAN+rVV10 single point with independent-particle optics (15 atoms, 50 k-points, 1 k-point for the optics, 32 empty bands): 36 s on 4 vCPUs (Intel Xeon).", "Together these used 13 vCPU-minutes."]}}